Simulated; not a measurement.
{"formula": "Tl2MoF6", "space_group": "P-3m1", "property": "band gap", "method": {"name": "HSE06, without phonons or spin–orbit coupling", "program": "dft", "known_error": "In our one test on a magnet of a 4d or 5d metal HSE06's gap was about 2 eV wider than the measured one, and in 44 magnetic insulators of 3d metals it missed by 0.7 eV on average."}, "notes": ["The least direct gap is taken within one spin.", "Spin–orbit coupling, which is left out, may narrow this gap.", "In our tests on 202 insulators with thallium, it took 0.15 eV off the gap in the median, and up to 1.0.", "An atomic sphere holds only a third to three quarters of a 4d or 5d ion's spin.", "The remaining notes are on the crystal's structure and ground state.", "The gap in r²SCAN+U may be too narrow, but a U on Mo or W can also open a gap in a crystal that is really a metal.", "r²SCAN+U can choose the wrong magnetic order, or give one to a crystal that really has none."], "caution": "The crystal's structure or ground state is in some doubt; see the notes after the results.", "structure": {"cell": {"a": 5.994, "c": 4.83}, "sites": [["Tl", "2d", "1/3", "2/3", 0.3129], ["Mo", "1a", 0, 0, 0], ["F", "6i", 0.1562, 0.8438, 0.7687]], "relaxed_in": "r²SCAN+U (U = 2.7 eV on Mo)", "starting_structure": "a calculated one, made by putting other elements into a structure from the Materials Project or the Crystallography Open Database and relaxing it with the learned potential PET-OMat"}, "values": {"band_gap_eV": 2.14, "gap_type": "indirect", "valence_top_at": "M", "conduction_bottom_at": "Γ", "least_direct_gap_eV": 2.22, "least_direct_gap_at": "K", "band_gap_with_spin_orbit_eV": null, "sizes_of_the_largest_moments_within_atomic_spheres_μB": {"Mo": 1.11}}, "ground_state": {"method": "r²SCAN+U", "program": "dft", "energy_above_hull_meV_per_atom": 0, "band_gap_eV": 1.84, "band_gap_with_spin_orbit_eV": 1.8, "magnetic_order": "ferromagnetic", "kind_of_order_is_decided_in_this_method": false}, "notes_on_the_results": {"notes": ["Both edges belong to the majority spin.", "HSE06 with spin–orbit coupling isn't set up here for magnets. The change that the coupling makes in r²SCAN+U would leave a gap of 2.10 eV, but what it does to this partly filled shell there needn't hold in HSE06.", "The remaining notes are on the crystal's structure and ground state.", "The magnetic order is undecided, since the lowest states are too close to rank with confidence.", "The gap depends on the order: in r²SCAN+U and on the same k-points, another state, with opposed spins and no net moment, has a gap that is 0.06 eV wider."]}, "run_times": {"this_property": ["HSE06 single point with band energies, 2 runs (9 atoms, 60 k-points, bands at 3 k-points, spin-polarised): 22 to 24 s each on 16 vCPUs.", "PBEsol+U single point, 2 runs (9 atoms, 18 k-points, spin-polarised): 4 to 5 s each on 4 vCPUs (Intel Xeon).", "PBEsol+U search for the lowest filling of the orbitals (9 atoms, 18 k-points, spin-polarised, light settings): 13 s on 4 vCPUs (AMD EPYC).", "Together these used 14 vCPU-minutes."]}}